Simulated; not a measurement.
{"formula": "LaMoN2", "space_group": "P4/mmm", "property": "relaxed structure and formation energy", "method": {"name": "r²SCAN", "program": "dft", "known_error": "On compounds other than oxides and halides in our tests, it missed measured formation enthalpies by 0.06 eV per atom and volumes by 1.6% on average. Its competing phases and elements may have used any of our builds. Put on one zero, their energies agreed within 0.13 meV per atom in nine of ten, but about one magnetic run in fifty ended in another state."}, "notes": ["A learned potential took the relaxation's first steps, and DFT finished it. No distortion of lower symmetry was looked for, except any that an order of spins or orbitals brings, so the crystal may be unstable against one.", "The hull is built from a list of measured and predicted phases of these elements, in the same method. Most of those were relaxed by a learned potential and then loosely by DFT, which in a few left the potential's cell as it was.", "In our tests the cohesive energies of 22 transition metals missed by 0.4 eV per atom on average, and a compound carries its elements' errors in proportion.", "The states at the Fermi level are averaged over about 0.1 eV.", "The formation energy is relative to double hcp La, bcc Mo and N₂ molecules.", "Our list of phases has no other structure of this formula, so none was compared."], "structure": {"cell": {"a": 4.04, "c": 3.528}, "sites": [["La", "1a", 0, 0, 0], ["Mo", "1d", 0.5, 0.5, 0.5], ["N", "2e", 0, 0.5, 0.5]], "relaxed_in": "r²SCAN", "before_relaxation": {"source": "a calculated one from the Alexandria database", "space_group": "P4/mmm", "cell": {"a": 4.071, "c": 3.486}, "sites": [["La", "1a", 0, 0, 0], ["Mo", "1d", 0.5, 0.5, 0.5], ["N", "2e", 0, 0.5, 0.5]]}}, "values": {"formation_energy_eV_per_atom": -1.166, "energy_above_hull_meV_per_atom": 32, "cohesive_energy_eV_per_atom": 5.95, "band_gap_eV": 0.0, "states_at_fermi_level_per_eV_per_atom": 0.32, "unenhanced_sommerfeld_coefficient_mJ_per_K2_per_mol_of_atoms": 0.75, "density_g_per_cm3": 7.58, "volume_Å3_per_atom": 14.39, "magnetic_order": "none", "dimensions_of_bonding": 3, "is_polar": false, "nearest_neighbours_Å": {"Mo–N": 2.02, "La–N": 2.68}, "neighbours": {"La": "8 N at 2.68 Å, 8 Mo at 3.36 Å and 2 La at 3.53 Å [distorted LaN₈ cube]", "Mo": "4 N at 2.02 Å and 8 La at 3.36 Å", "N": "2 Mo at 2.02 Å (180° apart) and 4 La at 2.68 Å"}, "shortest_distances_of_other_pairs_Å": {"Mo–Mo": 3.53}, "lowest_mixture_of_other_formulas": [{"formula": "La2MoN4", "space_group": "P2_1/c", "share_of_atoms": 0.875, "formation_energy_eV_per_atom": -1.37, "structure_is_by_analogy": true}, {"formula": "Mo", "share_of_atoms": 0.125}], "energy_above_that_mixture_meV_per_atom": 32}, "notes_on_the_results": {"notes": ["Through its 8 N, La shares faces with 2 La, edges with 4 La and 8 Mo, and corners with 8 La. Through its 4 N, Mo shares edges with 8 La, and corners with 4 Mo (Mo–N–Mo 180°).", "The relaxed crystal is itself among the listed phases, one from Alexandria.", "No lower state came from starting with parallel or opposed spins. The first, coarse run had moments, which died in the relaxation."]}, "run_times": {"relaxation_and_ground_state": ["The learned potential PET-MAD, first guess at the structure, which DFT may not use (4 atoms): 11 s on 4 vCPUs (AMD EPYC).", "r²SCAN single point, 11 runs: from 4 s (4 atoms, 576 k-points, light settings) to 14 s (8 atoms, 288 k-points, spin-polarised, light settings) on 4 vCPUs (AMD EPYC), summing to 81 s.", "r²SCAN relaxation, 2 runs (4 atoms, 686 k-points, spin-polarised, 5 steps): 15 to 16 s each on 4 vCPUs (AMD EPYC).", "r²SCAN relaxation (4 atoms, 3,718 k-points, 5 steps): 9 s on 16 vCPUs (AMD EPYC).", "r²SCAN single point with band energies (4 atoms, 768 k-points, bands at 328 k-points): 8 s on 4 vCPUs (AMD EPYC).", "Together these used 11 vCPU-minutes."]}}